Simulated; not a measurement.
{"formula": "HoOF", "space_group": "R-3m", "property": "Seebeck coefficient against doping and temperature", "of": {"carriers": "electrons"}, "method": {"name": "Boltzmann equation at a constant relaxation time, on HSE06's bands without spin–orbit coupling, as our own script fitted them to its levels and r²SCAN's", "program": "Our DFT code and BoltzTraP2 26.3.1", "known_error": "In our only tests with gaps over 1 eV in r²SCAN, on three oxides and TiCoSb, whose gaps reach 2.2 eV, it fell short of all 14 measured coefficients, typically by a third. Those tests were with spin–orbit coupling."}, "notes": ["BoltzTraP2 interpolated the bands from 113 k-points that symmetry leaves distinct, and misses further points near the edges by about 1 meV.", "Each mass is that of one parabolic band with as many electrons and the same conductivity or Seebeck coefficient.", "While one sign of carrier conducts, the coefficient depends on how the relaxation time changes with energy, and not on its length. The second set of values has scattering in proportion to the density of states, which in doped crystals missed measurements by more, nearly always falling short, and sometimes had the wrong sign.", "The highest power factor is sought among the dopings of 10¹⁷ to 10²¹ per cm³ that give the coefficient the carriers' own sign, and leave the Fermi level within 0.5 eV of the gap.", "Doping only moves the Fermi level in the static crystal's bands, which is crude at 10²¹ per cm³. Phonon drag and polarons are left out, and whether the crystal can be so doped or so heated isn't calculated.", "The remaining notes are on the crystal's structure and ground state.", "Ho is calculated as trivalent, with its 4f electrons held in the core, so their moment and levels are left out. Its PAW file is pslibrary's, regenerated with an added f projector that was set by agreement with VASP.", "The gap in r²SCAN is usually too narrow, but the 4f levels that are left out, above all Pr's and Tb's, can really lie inside a wide gap, and make the real one narrower still."], "caution": "Some of these results are doubtful; see the notes after them.", "values": {"net_doping_per_cm3": [1e+18, 1e+19, 1e+20, 1e+21], "seebeck_coefficient_microvolt_per_K": {"300 K": [-660, -462, -264, -78], "600 K": [-720, -522, -323, -129], "900 K": [-755, -556, -358, -162]}, "seebeck_coefficient_with_scattering_by_density_of_states_microvolt_per_K": {"300 K": [-654, -456, -258, -72], "600 K": [-711, -513, -315, -118], "900 K": [-741, -543, -344, -145]}, "seebeck_coefficient_by_axis_microvolt_per_K": {"a": {"300 K": [-660, -462, -264, -78], "600 K": [-720, -521, -323, -128], "900 K": [-754, -556, -357, -161]}, "c": {"300 K": [-673, -474, -277, -98], "600 K": [-762, -565, -368, -187], "900 K": [-848, -650, -453, -269]}}, "conductivity_over_relaxation_time_1e18_per_ohm_m_s": {"300 K": [0.022, 0.22, 2.2, 21], "600 K": [0.021, 0.21, 2.1, 20], "900 K": [0.02, 0.2, 2.0, 19]}, "conductivity_over_relaxation_time_by_axis_1e18_per_ohm_m_s": {"a": {"300 K": [0.033, 0.33, 3.2, 31], "600 K": [0.031, 0.31, 3.1, 30], "900 K": [0.03, 0.3, 3.0, 28]}, "c": {"300 K": [0.0003, 0.003, 0.03, 0.33], "600 K": [0.00034, 0.0034, 0.035, 0.4], "900 K": [0.00045, 0.0045, 0.046, 0.54]}}, "fermi_level_above_the_conduction_band_bottom_eV": {"300 K": [-0.15, -0.09, -0.02, 0.08], "600 K": [-0.33, -0.21, -0.09, 0.07], "900 K": [-0.53, -0.35, -0.17, 0.05]}, "conductivity_mass_in_electron_masses": {"300 K": [1.3, 1.3, 1.3, 1.3], "600 K": [1.3, 1.3, 1.4, 1.4], "900 K": [1.4, 1.4, 1.4, 1.5]}, "seebeck_mass_in_electron_masses": {"300 K": [3.6, 3.6, 3.5, 2.7], "600 K": [2.9, 2.9, 2.8, 2.5], "900 K": [2.5, 2.5, 2.5, 2.3]}, "highest_power_factor_over_relaxation_time_1e10_W_per_m_K2_s": {"300 K": 19, "600 K": 36, "900 K": 50}, "doping_at_that_power_factor_per_cm3": {"300 K": 3e+20, "600 K": 6e+20, "900 K": 9e+20}, "seebeck_coefficient_at_that_power_factor_microvolt_per_K": {"300 K": -169, "600 K": -172, "900 K": -174}, "gap_of_these_bands_eV": 6.77}, "structure": {"cell": {"a": 3.765, "c": 18.729}, "sites": [["Ho", "6c", 0, 0, 0.2416], ["O", "6c", 0, 0, 0.1212], ["F", "6c", 0, 0, 0.3695]], "relaxed_in": "r²SCAN", "starting_structure": "a calculated one from the Materials Project"}, "ground_state": {"method": "r²SCAN", "program": "our DFT code", "energy_above_hull_meV_per_atom": 0, "magnetic_order_without_4f_moments": "none"}, "notes_on_the_results": {"notes": ["The bands are r²SCAN's, corrected by a fit to HSE06's own levels at 58 k-points. Near the edges the fit misses a point that is left out of it by about 1 meV, on average.", "The bands have a gap of 6.77 eV, against a gap of 5.65 eV in r²SCAN. The 4f electrons of Ho are held in the core. That leaves out their moments, which would scatter the carriers, and their levels, which may lie in the gap and trap them.", "Within 0.3 eV of their bottom, the conduction bands have minima at a point near k = (0.33, 0.34, 0.14) (2 valleys) and at Γ (one valley, 0.29 eV higher). Here k is in the reciprocal axes of the conventional cell. Valleys with a barrier of under 15 meV between them count as one.", "These bands leave out spin–orbit coupling, which our DFT code can't give with the PAW files that we made to hold 4f in the core. It would change the coefficient wherever it splits or moves a band's edge. In VASP's r²SCAN, the bands have a gap of 5.63 eV with it, and a gap of 5.65 eV without.", "The values without an axis are for grains of all orientations side by side. It can conduct under 5% as well along c as it does at best, so the coefficient there is of little use.", "The remaining notes are on the crystal's structure and ground state.", "Only estimates put some other structures of this formula higher, so one may still be lower. They rest on stored DFT results in VASP's r²SCAN, shifted by a fit to the scale of our DFT code's r²SCAN. Only the shift depends on structures that a learned potential relaxed."]}, "run_times": {"this_property": ["Our DFT code, r²SCAN single point with band energies, 3 runs (6 atoms, 108 k-points): from 6 s (bands at 10 k-points) to 8 s (bands at 58 k-points) on 4 vCPUs (Intel Xeon), summing to 21 s.", "Gaussian-process model of a hybrid's correction to the bands, 3 runs: 1 s each on 4 vCPUs (AMD EPYC), summing to 3 s.", "Our DFT code, HSE06 single point with band energies, 2 runs (6 atoms, 64 k-points, light settings): 48 s (bands at 20 k-points) and 2.0 min (bands at 28 k-points) on 16 vCPUs (Intel Xeon).", "BoltzTraP2, band interpolation and Boltzmann transport (6 atoms, 4 bands, 113 irreducible k-points): 6 s on 4 vCPUs (AMD EPYC).", "BoltzTraP2, band interpolation and search for valleys (6 atoms, 4 bands, 113 irreducible k-points): 4 s on 4 vCPUs (AMD EPYC).", "Together these used 47 vCPU-minutes."]}}